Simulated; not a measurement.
{"formula": "CaMgPd2In4", "space_group": "Amm2", "property": "relaxed structure and formation energy", "method": {"name": "r²SCAN", "program": "dft", "known_error": "On alloys and other crystals with few anions or none in our tests, it missed measured formation enthalpies by 0.05 eV per atom and volumes by 1.5% on average. Its competing phases and elements may have used any of our builds. Put on one zero, their energies agreed within 0.13 meV per atom in nine of ten, but about one magnetic run in fifty ended in another state."}, "notes": ["A learned potential took the relaxation's first steps, and DFT finished it. No distortion of lower symmetry was looked for, except any that an order of spins or orbitals brings, so the crystal may be unstable against one.", "The hull is built from a list of measured and predicted phases of these elements, in the same method. Most of those were relaxed by a learned potential and then loosely by DFT, which in a few left the potential's cell as it was.", "In our tests the cohesive energies of 22 transition metals missed by 0.4 eV per atom on average, and a compound carries its elements' errors in proportion.", "The states at the Fermi level are averaged over about 0.1 eV.", "A label such as Pd1 counts that element's sites, in the structure's order.", "Our list of phases has no other structure of this formula, so none was compared."], "structure": {"cell": {"a": 7.899, "b": 4.381, "c": 10.043}, "sites": [["Ca", "2a", 0, 0, 0], ["Mg", "2b", 0.5, 0, 0.1331], ["Pd", "2a", 0, 0, 0.2852], ["Pd", "2b", 0.5, 0, 0.8522], ["In", "4c", 0.2035, 0, 0.7082], ["In", "4c", 0.3071, 0, 0.4218]], "relaxed_in": "r²SCAN", "before_relaxation": {"source": "a calculated one from the Open Quantum Materials Database", "space_group": "Amm2", "cell": {"a": 7.976, "b": 4.39, "c": 10.196}, "sites": [["Ca", "2a", 0, 0, 0], ["Mg", "2b", 0.5, 0, 0.1322], ["Pd", "2a", 0, 0, 0.2861], ["Pd", "2b", 0.5, 0, 0.8517], ["In", "4c", 0.2037, 0, 0.7077], ["In", "4c", 0.3065, 0, 0.4232]]}}, "values": {"formation_energy_eV_per_atom": -0.573, "energy_above_hull_meV_per_atom": 36, "cohesive_energy_eV_per_atom": 3.27, "band_gap_eV": 0.0, "states_at_fermi_level_per_eV_per_atom": 0.31, "unenhanced_sommerfeld_coefficient_mJ_per_K2_per_mol_of_atoms": 0.72, "density_g_per_cm3": 7.04, "volume_Å3_per_atom": 21.72, "magnetic_order": "none", "dimensions_of_bonding": 3, "is_polar": true, "nearest_neighbours_Å": {"Pd–In": 2.75, "Mg–Pd": 2.82, "Ca–Pd": 2.86}, "neighbours": {"Ca": "3 Pd (1 at 2.86 and 2 at 3.07 Å) and 10 In (2 at 3.34, 4 at 3.36 and 4 at 3.43 Å)", "Mg": "3 Pd (1 at 2.82 and 2 at 3.10 Å) and 10 In (2 at 3.27, 4 at 3.29 and 4 at 3.41 Å)", "Pd1": "6 In (2 at 2.79 and 4 at 2.83 Å) and 3 Ca (1 at 2.86 and 2 at 3.07 Å)", "Pd2": "6 In (2 at 2.75 and 4 at 2.76 Å) and 3 Mg (1 at 2.82 and 2 at 3.10 Å)", "In1": "3 Pd (1 at 2.75 and 2 at 2.83 Å), 4 In (1 at 2.99, 2 at 3.17 and 1 at 3.22 Å), 2 Mg at 3.29 Å and 3 Ca (1 at 3.34 and 2 at 3.43 Å)", "In2": "3 Pd (2 at 2.76 and 1 at 2.79 Å), 4 In (1 at 2.99, 1 at 3.05 and 2 at 3.17 Å), 3 Mg (1 at 3.27 and 2 at 3.41 Å) and 2 Ca at 3.36 Å"}, "lowest_mixture_of_other_formulas": [{"formula": "MgPd2In2", "space_group": "P-3m1", "share_of_atoms": 0.625, "formation_energy_eV_per_atom": -0.617, "structure_is_from": "Alexandria"}, {"formula": "CaIn2", "space_group": "P6_3/mmc", "share_of_atoms": 0.375, "formation_energy_eV_per_atom": -0.594, "structure_is_from": "the Materials Project"}], "energy_above_that_mixture_meV_per_atom": 36}, "notes_on_the_results": {"notes": ["The formation energy is relative to fcc Ca, hcp Mg, fcc Pd (ferromagnetic in r²SCAN, unlike the real metal; the moments lower that metal by about 10 meV per Pd atom) and tetragonal In.", "No moments survive from a start with parallel spins."]}, "run_times": {"relaxation_and_ground_state": ["The learned potential PET-MAD, first guess at the structure, which DFT may not use (8 atoms): 12 s on 4 vCPUs (Intel Xeon).", "r²SCAN single point, 4 runs (8 atoms): from 17 s (72 k-points, spin-polarised) to 28 s (240 k-points, spin-polarised, light settings) on 4 vCPUs (AMD EPYC), summing to 86 s.", "r²SCAN relaxation, 2 runs (8 atoms): 15 s (240 k-points, 6 steps) and 24 s (540 k-points, 5 steps) on 16 vCPUs (AMD EPYC).", "r²SCAN single point with band energies (8 atoms, 240 k-points, bands at 244 k-points): 20 s on 16 vCPUs (AMD EPYC).", "Together these used 22 vCPU-minutes."]}}